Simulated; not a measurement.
{"formula": "Ca2HoSbO6", "space_group": "R3", "property": "band gap", "method": {"name": "HSE06, without phonons or spin–orbit coupling, but for the values that name the coupling", "program": "our DFT code", "known_error": "In our tests on crystals other than halides to which it gave 4 to 6 eV, HSE06 missed 14 measured band gaps by 0.4 eV on average, nearly always too narrow, and 28 edges of absorption by as much, either way."}, "notes": ["Real 4f levels can lie within the gap, and absorb light below it.", "Coordinates of k are in the reciprocal axes of the conventional cell.", "The remaining notes are on the crystal's structure and ground state.", "Ho is calculated as trivalent, with its 4f electrons held in the core, so their moment and levels are left out. Its PAW file is pslibrary's, regenerated with an added f projector that was set by agreement with VASP.", "The ground state's values with spin–orbit coupling are our DFT code's without it, plus the changes that VASP finds in r²SCAN, since our DFT code can't add it with our PAW files that hold 4f electrons in the core."], "caution": "Some of these results are doubtful; see the notes after them.", "values": {"band_gap_eV": 5.57, "gap_type": "indirect", "valence_top_at": "zone-boundary point k = (0.5, 0, 0.5)", "conduction_bottom_at": "Γ", "least_direct_gap_eV": 5.83, "least_direct_gap_at": "Γ", "band_gap_with_spin_orbit_eV": 5.57, "least_direct_gap_with_spin_orbit_eV": 5.82}, "structure": {"cell": {"a": 5.677, "c": 14.355}, "sites": [["Ca", "3a", 0, 0, 0], ["Ca", "3a", 0, 0, 0.4981], ["Ho", "3a", 0, 0, 0.2259], ["Sb", "3a", 0, 0, 0.7206], ["O", "9b", 0.0077, 0.4062, 0.459], ["O", "9b", 0.0825, 0.7137, 0.3003]], "relaxed_in": "r²SCAN", "starting_structure": "a calculated one from the Alexandria database"}, "ground_state": {"method": "r²SCAN", "program": "our DFT code", "energy_above_hull_meV_per_atom": 0, "band_gap_eV": 4.54, "band_gap_with_spin_orbit_eV": 4.54, "magnetic_order_without_4f_moments": "none"}, "notes_on_the_results": {"notes": ["Spin–orbit coupling doesn't change the gap in VASP's r²SCAN on this structure, and so is taken not to change HSE06's. That is only an estimate. The least direct gap with it is estimated in the same way. The coupling can't be added in our DFT code, since our PAW files with 4f electrons in the core are only scalar-relativistic."]}, "run_times": {"this_property": ["Our DFT code, HSE06 single point with band energies (10 atoms, 50 k-points, bands at 2 k-points): 33 s on 16 vCPUs (Intel Xeon)."]}}